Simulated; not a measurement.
{"material": "amorphous SiO₂/largely crystalline HfO₂ with an oxide layer of 75% B and 25% Hg", "family": "dipole layers between amorphous silica and largely crystalline hafnia", "design": {"dopant": "Hg", "codopant": "B", "share": 75}, "added_cations_1e14_per_cm2": {"B": 5.44, "Hg": 1.81}, "method": "Learned potentials made this structure. NEP89 quenched the two films, and PET-MAD relaxed them, and then, with every mass set to 25 u, melted the middle of the stack at 5000 K, held it at 3200 K for 4.5 ps, cooled it to 1400 K in 9 ps and then to 100 K, and relaxed it. r²SCAN at 500 eV (PAW, Γ point, dipole correction) then relaxed it for up to 12 steps, towards 0.12 eV/Å. Atoms tagged 0 stayed where the potentials put them, and those tagged 2 moved as one body. The undoped stacks' and crystalline oxides' values were calculated beforehand in the DFT code, with the same PAW files. A threshold shift is the vacuum step of a blank, which is the same stack with a layer of HfO₂, less this stack's.", "check_against_measurements": "This method missed its check: for six elements, differences between mean shifts were 0.32 V off, where 0.25 was allowed and predicting no change gives 0.44. That supports a large change's direction, and not its size. The other quantities are unchecked. No measured shift was compared for B. No measured shift was compared for Hg.", "limits": "There is no silicon channel, gate metal or fixed charge, and the layer was put at the interface by hand. The potentials have no explicit long-range electrostatics. PET-MAD's energies favour large dipoles more than r²SCAN's do, so it probably exaggerates differences between layers. The slab's free faces can set its gap. The melt's height is fixed by an assumed volume for each oxide, which the added thickness mostly repeats.", "note": "This is one small glass. Its step scatters from glass to glass by 0.6 to 1.2 V, depending on the layer, so only the mean of many is a prediction. A state's shares are as the DFT code divides it among the atoms, and another division would give other shares.", "zero_of_the_shifts": "The blank only adds HfO₂ to HfO₂, which should shift nothing, yet its vacuum step lies 0.26 ± 0.05 V from that of the stack with no layer, for an unknown cause. So the zero of these shifts is unsure by about that much, and those from the blank were mostly more negative than the measured ones.", "threshold_shift_of_all_cells_V": {"mean": -0.563, "standard_error": 0.1, "cells": 96, "mean_from_the_stack_with_no_layer": -0.303}, "r2SCAN": {"vacuum_step_hafnia_less_silica_eV": -2.62, "slab_gap_eV": 2.186, "highest_filled_state_shares": {"O": 0.95, "Si": 0.01, "Hf": 0.01, "Hg": 0.0, "B": 0.02}, "lowest_empty_state_shares": {"O": 0.48, "Si": 0.01, "Hf": 0.07, "Hg": 0.43, "B": 0.01}, "threshold_shift_V": 1.192, "largest_force_left_eV_per_angstrom": 2.535, "dopants": {"B": {"effective_coordination_number": 2.86, "oxygen_bond_angstrom": 1.37, "share_of_its_oxygens_on_Si": 0.28, "share_of_its_oxygens_on_Hf": 0.72}, "Hg": {"effective_coordination_number": 2.59, "oxygen_bond_angstrom": 2.074, "share_of_its_oxygens_on_Si": 0.2, "share_of_its_oxygens_on_Hf": 0.8}}, "Si_O_Si_bridges": 44, "oxygens_on_one_Si": 8, "O_O_bonds": 0}, "structure_from_the_learned_potentials": {"cell_angstrom": [10.5, 10.5, 29.0], "elements": "O Si Si Si O O O Si O O O Si Si O Si O Si Si Si O Si O O Si O O O Si Si O O O O O Si O O Si O O Si O O O O Si O O Si O O O O Si O Si O O O Si Si O O Si O O O O O O O O O O O O O O O Hf O O O Hf O O O Hf O O Hf O Hf O O O O Hf O O O Hf O O Hf O O Hf Hf Hf O O O Hf O Hf O O O O O Hf Hf Hf Hf O O O Hf Hf O O Hf O O O Hf Hf Hf O Hf O O O O Hg O O O B O Hg O B B B B O O O O B O", "tags": "0011110000011011100100011010011000111010011111001101010011111000110111101221211111121212122121112112222112212112212122121212211112221222112122211111111111111111111", "positions_angstrom": [[3.377, 3.662, 6.017], [4.443, 4.417, 7.001], [6.916, 6.288, 9.208], [3.543, 0.72, 12.666], [8.801, 8.856, 13.814], [1.539, 6.053, 11.512], [4.053, 10.207, 8.466], [3.452, 9.07, 7.463], [10.32, 10.194, 5.831], [0.429, 7.787, 7.114], [9.6, 4.135, 7.329], [3.386, 8.516, 12.11], [4.598, 10.181, 10.048], [0.727, 4.237, 5.374], [5.466, 3.018, 12.527], [3.743, 0.696, 11.011], [0.728, 7.42, 11.351], [1.226, 7.245, 8.463], [0.24, 4.218, 8.447], [5.227, 4.543, 12.963], [5.361, 7.169, 6.946], [0.87, 9.965, 8.286], [9.397, 2.346, 5.34], [7.984, 7.641, 14.475], [0.667, 1.337, 10.174], [4.699, 8.564, 6.559], [7.823, 2.081, 10.511], [9.644, 3.925, 5.742], [10.428, 0.563, 8.961], [1.729, 8.571, 11.964], [8.985, 10.47, 9.527], [4.219, 6.012, 6.878], [7.773, 5.666, 7.973], [6.551, 6.678, 5.954], [0.395, 2.701, 11.022], [5.105, 2.991, 10.922], [10.326, 3.746, 9.9], [0.819, 9.331, 6.786], [4.584, 1.852, 13.234], [2.749, 7.837, 8.301], [1.814, 3.294, 6.22], [8.273, 4.717, 11.629], [9.469, 2.281, 15.404], [3.928, 9.676, 13.094], [7.042, 2.706, 12.835], [3.018, 5.696, 12.08], [6.019, 4.172, 6.609], [0.948, 5.666, 8.559], [7.758, 0.428, 10.536], [6.228, 10.473, 10.076], [9.992, 1.498, 7.708], [9.775, 7.066, 11.973], [1.41, 1.772, 5.81], [4.747, 4.258, 9.995], [2.364, 9.515, 6.335], [7.235, 5.285, 6.464], [3.728, 7.035, 12.674], [1.695, 3.249, 11.786], [0.528, 7.82, 9.799], [8.195, 3.088, 11.768], [8.319, 6.338, 11.827], [4.112, 3.984, 8.526], [5.928, 7.349, 8.474], [10.37, 1.303, 6.126], [6.133, 5.027, 9.787], [9.709, 2.644, 12.117], [1.483, 3.366, 7.818], [8.068, 10.248, 11.984], [4.187, 8.721, 10.686], [7.5, 6.731, 13.182], [3.719, 5.222, 10.726], [8.346, 4.826, 5.347], [2.708, 3.936, 17.561], [3.348, 5.39, 21.842], [10.347, 0.139, 21.839], [9.449, 2.13, 17.739], [6.847, 7.918, 21.652], [10.333, 4.566, 17.984], [0.815, 10.187, 16.089], [3.443, 8.117, 19.461], [5.052, 6.773, 20.06], [10.347, 9.992, 18.172], [3.157, 6.764, 18.006], [10.348, 3.916, 23.228], [1.541, 6.804, 20.063], [8.596, 2.623, 23.599], [1.594, 4.127, 19.857], [1.597, 1.253, 22.122], [4.967, 4.054, 19.549], [5.097, 7.875, 23.608], [3.348, 3.915, 23.225], [7.027, 5.416, 18.59], [5.099, 1.252, 22.122], [8.248, 3.925, 16.665], [3.641, 1.835, 17.797], [6.714, 1.756, 18.347], [3.346, 2.664, 21.639], [8.295, 0.404, 18.271], [4.757, 1.39, 20.061], [1.601, 5.063, 23.659], [3.347, 0.137, 21.836], [8.598, 6.508, 22.139], [1.597, 2.622, 23.593], [7.173, 7.684, 17.505], [1.486, 5.623, 18.444], [8.598, 10.319, 23.656], [10.348, 5.392, 21.846], [6.871, 7.594, 19.537], [10.347, 9.172, 23.235], [0.593, 1.37, 14.597], [1.68, 9.245, 19.565], [5.098, 2.621, 23.594], [10.34, 2.668, 21.641], [1.794, 0.229, 18.043], [5.098, 5.062, 23.658], [10.25, 8.272, 19.546], [10.339, 7.919, 21.653], [8.595, 7.876, 23.614], [10.428, 7.058, 17.964], [6.846, 2.666, 21.64], [8.83, 1.396, 20.024], [8.597, 1.256, 22.125], [8.713, 5.756, 17.345], [5.1, 6.504, 22.136], [6.849, 3.915, 23.227], [8.316, 9.227, 19.428], [3.472, 9.688, 17.87], [8.731, 6.666, 15.546], [5.104, 0.321, 18.394], [3.348, 9.171, 23.231], [6.85, 5.391, 21.844], [1.599, 10.318, 23.653], [10.226, 3.029, 19.491], [5.096, 10.318, 23.654], [1.595, 7.876, 23.606], [8.599, 5.064, 23.66], [6.881, 3.434, 19.544], [3.329, 2.994, 19.588], [6.848, 9.17, 23.234], [1.569, 1.546, 19.617], [1.598, 6.505, 22.136], [6.848, 0.138, 21.839], [3.345, 7.916, 21.651], [8.702, 6.834, 20.051], [2.705, 4.709, 13.324], [5.052, 5.542, 17.411], [7.723, 6.954, 10.425], [8.668, 4.053, 20.032], [9.89, 0.343, 13.429], [6.834, 8.688, 16.62], [1.071, 3.262, 14.13], [5.121, 5.104, 14.914], [8.87, 10.078, 16.419], [8.918, 10.004, 13.074], [9.063, 2.831, 16.529], [1.78, 3.71, 13.122], [2.675, 2.657, 17.103], [6.748, 8.382, 15.293], [2.112, 0.953, 13.309], [1.742, 1.916, 16.507], [6.492, 9.935, 17.167], [10.146, 9.977, 16.729], [5.328, 9.17, 19.507]]}, "structure_after_r2SCAN": {"cell_angstrom": [10.5, 10.5, 29.0], "elements": "O Si Si Si O O O Si O O O Si Si O Si O Si Si Si O Si O O Si O O O Si Si O O O O O Si O O Si O O Si O O O O Si O O Si O O O O Si O Si O O O Si Si O O Si O O O O O O O O O O O O O O O Hf O O O Hf O O O Hf O O Hf O Hf O O O O Hf O O O Hf O O Hf O O Hf Hf Hf O O O Hf O Hf O O O O O Hf Hf Hf Hf O O O Hf Hf O O Hf O O O Hf Hf Hf O Hf O O O O Hg O O O B O Hg O B B B B O O O O B O", "tags": "0011110000011011100100011010011000111010011111001101010011111000110111101221211111121212122121112112222112212112212122121212211112221222112122211111111111111111111", "positions_angstrom": [[3.377, 3.662, 6.017], [4.443, 4.417, 7.001], [6.928, 6.293, 9.18], [3.498, 0.748, 12.625], [8.486, 8.864, 13.822], [1.55, 6.063, 11.563], [4.053, 10.207, 8.466], [3.452, 9.07, 7.463], [10.32, 10.194, 5.831], [0.429, 7.787, 7.114], [9.6, 4.135, 7.329], [3.393, 8.545, 12.109], [4.599, 10.213, 10.019], [0.727, 4.237, 5.374], [5.532, 2.948, 12.554], [3.755, 0.735, 10.991], [0.728, 7.428, 11.369], [1.226, 7.245, 8.463], [0.24, 4.218, 8.447], [5.394, 4.434, 13.194], [5.361, 7.169, 6.946], [0.87, 9.965, 8.286], [9.397, 2.346, 5.34], [7.536, 7.645, 14.26], [0.718, 1.341, 10.142], [4.699, 8.564, 6.559], [7.913, 2.067, 10.497], [9.644, 3.925, 5.742], [10.428, 0.563, 8.961], [1.743, 8.57, 11.97], [9.007, 10.459, 9.55], [4.219, 6.012, 6.878], [7.773, 5.666, 7.973], [6.551, 6.678, 5.954], [0.474, 2.712, 10.954], [5.141, 3.043, 10.971], [10.303, 3.747, 9.904], [0.819, 9.331, 6.786], [4.575, 1.831, 13.244], [2.749, 7.837, 8.301], [1.814, 3.294, 6.22], [8.34, 4.675, 11.664], [9.078, 2.264, 14.807], [3.871, 9.722, 13.111], [7.102, 2.592, 12.803], [3.046, 5.746, 12.084], [6.019, 4.172, 6.609], [0.948, 5.666, 8.559], [7.719, 0.417, 10.466], [6.201, 10.568, 9.932], [9.992, 1.498, 7.708], [9.771, 7.066, 12.015], [1.41, 1.772, 5.81], [4.764, 4.277, 9.99], [2.364, 9.515, 6.335], [7.235, 5.285, 6.464], [3.757, 7.073, 12.689], [1.772, 3.307, 11.688], [0.534, 7.806, 9.818], [8.255, 3.045, 11.766], [8.338, 6.316, 11.746], [4.112, 3.984, 8.526], [5.928, 7.349, 8.474], [10.37, 1.303, 6.126], [6.153, 5.049, 9.816], [9.813, 2.575, 12.126], [1.483, 3.366, 7.818], [7.78, 10.129, 11.895], [4.225, 8.767, 10.71], [7.311, 6.754, 12.916], [3.773, 5.262, 10.756], [8.346, 4.826, 5.347], [1.848, 4.176, 17.069], [2.415, 5.717, 21.316], [9.414, 0.466, 21.313], [8.885, 2.16, 17.188], [5.913, 8.244, 21.126], [9.692, 4.587, 17.352], [-0.048, 10.384, 15.56], [2.447, 8.479, 19.011], [4.228, 7.149, 19.429], [9.437, 9.946, 17.535], [2.283, 7.079, 17.469], [9.415, 4.243, 22.701], [0.693, 7.105, 19.532], [7.663, 2.949, 23.073], [0.725, 4.428, 19.4], [0.664, 1.58, 21.595], [4.106, 4.326, 19.218], [4.163, 8.202, 23.081], [2.415, 4.242, 22.698], [5.695, 4.758, 17.115], [4.166, 1.579, 21.595], [7.749, 3.885, 15.941], [3.045, 2.238, 17.293], [5.838, 1.845, 17.535], [2.413, 2.99, 21.112], [7.481, 0.658, 17.7], [4.073, 1.79, 19.504], [0.668, 5.389, 23.132], [2.414, 0.464, 21.31], [7.664, 6.835, 21.613], [0.663, 2.949, 23.066], [6.344, 7.446, 17.207], [0.617, 5.824, 17.922], [7.664, 10.646, 23.129], [9.415, 5.719, 21.32], [5.944, 8.393, 19.072], [9.413, 9.499, 22.708], [0.218, 1.455, 14.003], [0.712, 9.547, 19.139], [4.164, 2.948, 23.067], [9.407, 2.994, 21.114], [0.757, 0.445, 17.523], [4.165, 5.388, 23.131], [9.346, 8.423, 19.04], [9.405, 8.246, 21.126], [7.662, 8.203, 23.088], [9.504, 7.065, 17.619], [5.913, 2.992, 21.113], [7.711, 1.905, 19.47], [7.664, 1.582, 21.598], [7.842, 5.56, 17.033], [4.166, 6.831, 21.609], [5.916, 4.241, 22.701], [7.514, 9.682, 19.075], [2.518, 10.001, 17.406], [8.076, 6.625, 15.4], [4.2, 0.564, 17.857], [2.414, 9.497, 22.704], [5.916, 5.717, 21.318], [0.665, 10.644, 23.126], [9.345, 3.284, 18.929], [4.163, 10.644, 23.127], [0.662, 8.203, 23.08], [7.666, 5.39, 23.133], [5.896, 3.394, 18.929], [2.472, 3.31, 19.081], [5.914, 9.497, 22.707], [0.664, 1.836, 19.076], [0.664, 6.832, 21.609], [5.915, 0.464, 21.313], [2.412, 8.242, 21.124], [7.591, 7.171, 19.54], [2.828, 4.689, 13.298], [3.948, 5.956, 17.389], [7.839, 6.926, 10.329], [7.625, 4.471, 18.753], [9.881, 0.021, 12.908], [6.068, 8.49, 16.329], [0.99, 3.382, 13.96], [5.207, 4.708, 15.111], [7.959, 10.455, 15.843], [8.73, 9.849, 12.869], [8.588, 2.82, 15.888], [1.81, 3.774, 13.026], [1.955, 2.866, 16.622], [6.191, 8.348, 14.997], [2.031, 1.028, 13.176], [1.092, 1.986, 16.083], [5.661, 9.66, 17.056], [9.233, 10.185, 16.091], [4.207, 9.644, 19.291]]}, "run_times": ["melt and quench of 2 cells with the learned potential PET-MAD, 64 runs (163 atoms): 2,008 to 6,392 s each on 4 vCPUs (AMD EPYC, Intel Xeon).", "r²SCAN relaxation, 120 runs (163 atoms): 135 to 1,587 s each on 16 vCPUs (AMD EPYC, Intel Xeon).", "HSE06 single point, 3 runs (163 atoms): 745 to 1,022 s each on 16 vCPUs (Intel Xeon)."]}